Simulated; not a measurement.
{"formula": "Sb3PoBr7", "space_group": "Cm", "property": "Mössbauer parameters", "of": {"nucleus": "121Sb"}, "method": {"name": "r²SCAN+rVV10", "program": "dft", "known_error": "In our tests its isomer shifts missed 16 measured ones by 0.5 mm/s on average, and its quadrupole couplings missed 83 measured ones of various elements, three of them Sb's, by 10% in the median."}, "notes": ["The parameters are for atoms at rest. Velocities are for the γ ray of 37.13 keV. The coupling is eQVzz, for the ground level's tabulated quadrupole moment Q of −543 mb (Stone, IAEA, INDC(NDS)-0833, 2021). A site's number counts its element's sites in the structure's order.", "The isomer shift is against InSb, from the density at the nucleus by a straight line that is fitted to the measured shifts of 16 sites. In our tests that line put InSb itself at +0.47 mm/s, and not at zero. How well it ranks similar crystals hasn't been tested.", "Spin–orbit coupling is left out, which can move the gradients at and beside Sb and Po. In our tests it moved some heavy elements' by next to nothing, and Bi's in Bi₂Se₃ by over half.", "The remaining notes are on the crystal's structure and ground state.", "Nearly all the compounds of Po from which the hull is built are copies of like elements' compounds, so a missing competing phase is likelier than usual.", "Without spin–orbit coupling, the gap in r²SCAN+rVV10 of a compound of Pb, Bi or Po can be far wider than the real one, as it is in PbTe and Bi₂Te₃.", "With spin–orbit coupling a gap in r²SCAN+rVV10 is usually too narrow, so it needn't be nearer the real one than the gap without."], "structure": {"cell": {"a": 12.916, "b": 8.191, "c": 9.655, "beta": 132.51}, "sites": [["Sb", "2a", 0, 0, 0], ["Sb", "4b", 0.2344, 0.2523, 0.5066], ["Po", "2a", 0.9649, 0, 0.6618], ["Br", "2a", -0.0022, 0, 0.3235], ["Br", "2a", 0.4364, 0, 0.6628], ["Br", "2a", 0.5298, 0, 0.3392], ["Br", "4b", 0.1919, 0.2388, 0.1555], ["Br", "4b", 0.2687, 0.2495, 0.8136]], "relaxed_in": "r²SCAN+rVV10", "starting_structure": "a guess, made by putting other elements into another crystal's structure, with its cell estimated from like compounds, by learned potentials and a fit to DFT's volumes"}, "values": {"sites": {"Sb1": {"isomer_shift_mm_per_s": -8.06, "quadrupole_coupling_mm_per_s": 10.39, "Vzz_1e21_V_per_m2": -23.7, "asymmetry": 0.16, "Vzz_axis": "along c (towards a neighbouring Po)"}, "Sb2": {"isomer_shift_mm_per_s": -8.57, "quadrupole_coupling_mm_per_s": 9.05, "Vzz_1e21_V_per_m2": -20.6, "asymmetry": 0.09, "Vzz_axis": "at 87° to its shortest bond (to Br)"}}, "mean_isomer_shift_mm_per_s": -8.4}, "ground_state": {"method": "r²SCAN+rVV10", "program": "dft", "energy_above_hull_meV_per_atom": 36, "magnetic_order": "none"}, "notes_on_the_results": {"notes": ["By Löwdin's projections, Sb1's valence shell holds 1.95 s and 2.33 p electrons, of which the p orbital along the axis of Vzz holds 0.92 electrons, and the two across it 0.70 each on average; Sb2's valence shell holds 1.97 s and 2.30 p electrons, of which the p orbital along the axis of Vzz holds 0.90 electrons, and the two across it 0.70 each on average. These counts move charge from anions to cations, so they compare only between sites with like neighbours, and to about 0.03 electron. In our tests such counts followed large changes of a gradient, but not always those of about 10%. In a few test crystals an s electron was worth about −19 mm/s of shift, and a p electron +1."]}, "run_times": {"this_property": ["r²SCAN+rVV10 single point with electric field gradients (11 atoms, 108 k-points): 19 s on 16 vCPUs (Intel Xeon).", "r²SCAN+rVV10 single point (11 atoms, 108 k-points): 32 s on 16 vCPUs (Intel Xeon).", "Together these used 14 vCPU-minutes."]}}